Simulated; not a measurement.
{"formula": "La3YAl8", "space_group": "P3m1", "property": "relaxed structure and formation energy", "method": {"name": "r²SCAN", "program": "dft", "known_error": "On alloys and other crystals with few anions or none in our tests, it missed measured formation enthalpies by 0.05 eV per atom and volumes by 1.5% on average. Its competing phases and elements may have used any of our builds. Put on one zero, their energies agreed within 0.13 meV per atom in nine of ten, but about one magnetic run in fifty ended in another state."}, "notes": ["A learned potential took the relaxation's first steps, and DFT finished it. No distortion of lower symmetry was looked for, except any that an order of spins or orbitals brings, so the crystal may be unstable against one.", "The hull is built from a list of measured and predicted phases of these elements, in the same method. Most of those were relaxed by a learned potential and then loosely by DFT, which in a few left the potential's cell as it was.", "In our tests the cohesive energies of 22 transition metals missed by 0.4 eV per atom on average, and a compound carries its elements' errors in proportion.", "The states at the Fermi level are averaged over about 0.1 eV.", "A label such as La1 counts that element's sites, in the structure's order.", "The formation energy is relative to double hcp La, hcp Y (ferromagnetic in r²SCAN, unlike the real metal; the moments lower that metal by about 40 meV per Y atom) and fcc Al.", "Our list of phases has no other structure of this formula, so none was compared."], "values": {"formation_energy_eV_per_atom": -0.52, "energy_above_hull_meV_per_atom": 31, "cohesive_energy_eV_per_atom": 4.24, "band_gap_eV": 0.0, "states_at_fermi_level_per_eV_per_atom": 0.65, "unenhanced_sommerfeld_coefficient_mJ_per_K2_per_mol_of_atoms": 1.52, "density_g_per_cm3": 4.55, "volume_Å3_per_atom": 21.95, "magnetic_order": "none", "dimensions_of_bonding": 3, "is_polar": true, "nearest_neighbours_Å": {"Al–Al": 2.78, "La–Al": 3.29, "Y–Al": 3.29}, "neighbours": {"La1": "12 Al (6 at 3.29, 3 at 3.35 and 3 at 3.37 Å), 1 La at 3.36 Å and 3 Y at 3.54 Å", "La2": "12 Al (6 at 3.33, 3 at 3.36 and 3 at 3.46 Å) and 4 La (1 at 3.36 and 3 at 3.52 Å)", "La3": "12 Al (3 at 3.34, 6 at 3.36 and 3 at 3.40 Å), 1 Y at 3.45 Å and 3 La at 3.52 Å", "Y": "12 Al (6 at 3.29 and 6 at 3.35 Å) and 4 La (1 at 3.45 and 3 at 3.54 Å)", "Al1": "6 Al (3 at 2.90 and 3 at 2.95 Å) and 6 La (3 at 3.34 and 3 at 3.36 Å) [icosahedron]", "Al2": "6 Al (3 at 2.84 and 3 at 2.86 Å), 3 Y at 3.35 Å and 3 La at 3.35 Å [icosahedron]", "Al3": "6 Al at 2.78 to 2.95 Å, 5 La (2 at 3.29, 2 at 3.33 and 1 at 3.40 Å) and 1 Y at 3.35 Å [icosahedron]", "Al4": "6 Al at 2.79 to 2.91 Å, 2 Y at 3.29 Å and 4 La (2 at 3.36, 1 at 3.37 and 1 at 3.46 Å) [icosahedron]"}, "lowest_mixture_of_other_formulas": [{"formula": "LaAl2", "space_group": "Fd-3m", "share_of_atoms": 0.75, "formation_energy_eV_per_atom": -0.541, "structure_is_from": "the Materials Project"}, {"formula": "YAl2", "space_group": "Fd-3m", "share_of_atoms": 0.25, "formation_energy_eV_per_atom": -0.581, "structure_is_from": "the Materials Project"}], "energy_above_that_mixture_meV_per_atom": 31}, "structure": {"cell": {"a": 5.692, "c": 9.388}, "sites": [["La", "1a", 0, 0, 0], ["La", "1a", 0, 0, 0.3583], ["La", "1b", "1/3", "2/3", 0.4937], ["Y", "1b", "1/3", "2/3", 0.8612], ["Al", "1c", "2/3", "1/3", 0.4328], ["Al", "1c", "2/3", "1/3", 0.9282], ["Al", "3d", 0.4962, 0.5038, 0.1748], ["Al", "3d", 0.8368, 0.1632, 0.6844]], "relaxed_in": "r²SCAN", "before_relaxation": {"source": "a calculated one from the Alexandria database", "space_group": "P3m1", "cell": {"a": 5.703, "c": 9.392}, "sites": [["La", "1a", 0, 0, 0], ["La", "1a", 0, 0, 0.3614], ["La", "1b", "1/3", "2/3", 0.4969], ["Y", "1b", "1/3", "2/3", 0.8628], ["Al", "1c", "2/3", "1/3", 0.4348], ["Al", "1c", "2/3", "1/3", 0.9299], ["Al", "3d", 0.4953, 0.5047, 0.1773], ["Al", "3d", 0.8376, 0.1624, 0.6858]]}}, "notes_on_the_results": {"notes": ["The relaxed crystal is itself among the listed phases, one from Alexandria.", "No lower state came from starting with parallel spins."]}, "run_times": {"relaxation_and_ground_state": ["The learned potential PET-MAD, first guess at the structure, which DFT may not use (12 atoms): 12 s on 4 vCPUs (AMD EPYC).", "r²SCAN single point, 5 runs (12 atoms): from 14 s (144 k-points, light settings) to 29 s (450 k-points) on 4 vCPUs (AMD EPYC), summing to 1.9 min.", "r²SCAN relaxation, 2 runs (12 atoms, 4 steps): 11 s (196 k-points) and 16 s (450 k-points) on 16 vCPUs (AMD EPYC).", "r²SCAN single point with band energies (12 atoms, 240 k-points, bands at 117 k-points): 14 s on 16 vCPUs (AMD EPYC).", "Together these used 19 vCPU-minutes."]}}